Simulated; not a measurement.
{"material": "amorphous Ge₂₉Sn₁₂Si₉Te₅₀", "nominal_atomic_percent": {"Ge": 29.0, "Si": 9.0, "Sn": 12.0, "Te": 50.0}, "how_its_cells_were_made": "A learned potential (a NEP) cooled 6 melts of about 100 atoms (starting temperature 1200 K) at 0.7 K/ps, under 0.3 GPa, and another, PET-MAD, annealed them. VASP, in r²SCAN+rVV10 without spin, then relaxed each glass's atoms and volume at 0 K. The melts were cooled under a load, which was chosen to bring six trial glasses near their measured densities. So fast a quench leaves more disorder than a real glass has, and the composition may really crystallise or unmix.", "cell": "Number 2 of 6. One cell's values scatter about the glass's.", "atoms_in_the_cell": {"Ge": 29, "Si": 9, "Sn": 12, "Te": 50}, "structure": {"method": "A learned potential's quench, last relaxed in r²SCAN+rVV10 by our DFT code.", "cubic_cell_side_angstrom": 14.622, "positions_angstrom": {"Ge": [[7.57, 13.89, 2.62], [6.41, 8.75, 2.36], [5.49, 11.16, 5.21], [0.11, 2.75, 2.1], [11.06, 6.67, 9.61], [3.83, 9.84, 6.56], [7.75, 4.76, 0.25], [12.56, 4.84, 13.02], [5.39, 0.01, 13.34], [3.53, 4.2, 7.19], [12.16, 12.71, 11.49], [14.57, 10.29, 0.15], [2.46, 8.4, 13.16], [3.65, 2.86, 11.08], [8.01, 10.62, 4.52], [5.02, 1.94, 0.12], [13.24, 4.63, 6.45], [7.56, 8.4, 7.29], [7.02, 6.52, 5.5], [14.26, 10.33, 5.42], [5.32, 14.31, 3.63], [6.03, 3.53, 9.49], [0.66, 6.73, 6.47], [4.75, 3.78, 13.15], [11.45, 0.64, 5.05], [12.75, 7.29, 3.81], [2.13, 3.49, 9.1], [3.93, 1.81, 4.03], [8.28, 4.65, 8.9]], "Si": [[8.97, 12.88, 4.23], [6.87, 2.77, 1.4], [0.32, 2.89, 5.93], [2.71, 7.82, 7.4], [8.56, 1.19, 1.61], [12.62, 13.33, 1.24], [4.9, 0.75, 11.09], [10.81, 7.33, 14.23], [7.53, 13.6, 13.38]], "Sn": [[10.97, 7.1, 5.99], [6.29, 7.08, 0.27], [4.87, 10.56, 0.93], [1.79, 5.76, 12.6], [6.92, 13.15, 8.7], [0.15, 10.59, 9.22], [0.81, 14.28, 13.73], [9.17, 9.33, 2.28], [13.09, 0.76, 8.93], [10.26, 12.57, 8.36], [4.48, 11.22, 11.4], [13.51, 2.73, 11.29]], "Te": [[0.26, 12.36, 1.89], [5.96, 3.53, 3.58], [12.24, 8.46, 1.44], [11.44, 12.53, 3.43], [3.69, 12.74, 13.83], [3.69, 5.39, 0.29], [5.79, 10.03, 8.51], [7.25, 1.25, 10.24], [9.36, 0.68, 13.85], [4.76, 6.35, 7.86], [11.37, 2.67, 7.12], [13.42, 8.62, 7.43], [2.14, 8.44, 9.72], [12.98, 4.66, 3.69], [14.57, 13.64, 10.92], [9.64, 9.91, 6.57], [1.5, 2.38, 12.74], [2.19, 4.41, 4.96], [7.12, 4.47, 12.35], [5.1, 8.44, 12.6], [12.82, 13.19, 7.06], [4.91, 7.54, 4.1], [2.88, 1.43, 1.56], [12.3, 7.42, 12.11], [11.57, 10.52, 10.26], [3.91, 12.06, 3.2], [11.69, 11.9, 13.94], [5.37, 2.42, 7.18], [5.13, 13.58, 6.19], [2.29, 9.09, 1.11], [0.71, 8.06, 4.11], [3.91, 13.6, 9.61], [10.3, 2.33, 2.96], [1.79, 11.54, 6.68], [8.99, 4.25, 6.39], [14.45, 5.46, 0.12], [10.65, 0.01, 10.57], [10.48, 4.9, 0.42], [8.93, 14.61, 6.07], [7.61, 12.05, 0.76], [10.35, 4.21, 10.47], [8.75, 8.6, 13.73], [14.61, 4.89, 9.69], [9.03, 6.75, 3.61], [7.56, 11.88, 11.56], [1.38, 1.36, 7.74], [13.06, 1.1, 0.42], [1.26, 10.67, 12.32], [14.53, 1.04, 4.25], [8.31, 7.26, 9.62]]}}, "density": {"method": "The volume that VASP's r²SCAN+rVV10 gave after the learned potential's quench.", "known_error": "It was about 4% under the measured density in 32 chalcogenide glasses and films.", "g_per_cm3": 5.4}, "thermal_conductivity": {"method": "Calculated by the harmonic theory of Allen and Feldman, in r²SCAN+rVV10 without spin, by our plane-wave PAW DFT code. That relaxed the cell's atoms again at its volume, to 0.003 eV/Å, and found its force constants by perturbation theory, at 300 eV and Γ. They were interpolated to 4×4×4 wavevectors. The long-ranged forces of the Born charges are left out in this cell, where the filled and empty levels at that k-point, which may be a defect's, lie within 0.5 eV, and the levels there are smeared by 0.05 eV. A mode's diffusivity sums its couplings to the others by the heat flux, and we gave that sum's delta function a Gaussian's standard deviation of 0.32 meV, which is four spacings of the lower half of the modes. The modes have Bose–Einstein statistics, and the structure is frozen at every temperature. Anharmonicity, the long free paths of sound waves, any electrons' heat and a film's interfaces are left out.", "known_error": "It usually reads low, and it failed its check on changes. For about 35 chalcogenide glasses and films at room temperature, it gave a median of about 0.75 of the measured value, and 0.6 to 1.15 for eight in ten. Most bulk selenides read about 0.7, as did Ge₂Sb₂Te₅, the best-measured film, while one laboratory's films and two Te-rich glasses mostly read high. It followed the changes among bulk Ge–Ga–Se glasses, but among like tellurides it did worse than assuming none. Other temperatures are unchecked, and many such glasses soften or crystallise below 600 K.", "at_300_k_w_per_m_k": 0.159, "along_x_y_and_z_at_300_k_w_per_m_k": [0.158, 0.152, 0.167], "by_temperature_w_per_m_k": {"100 K": 0.148, "150 K": 0.155, "200 K": 0.157, "250 K": 0.158, "300 K": 0.159, "400 K": 0.16, "500 K": 0.16, "600 K": 0.16}}, "run_times": ["r²SCAN+rVV10 relaxation, perturbation theory and Allen–Feldman sums in our DFT code (100 atoms): 987 s on 16 vCPUs (AMD EPYC)."]}